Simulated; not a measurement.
{"formula": "VMoGaC", "space_group": "P6_3mc", "property": "orbital make-up of the electronic states", "method": {"name": "r²SCAN, with Löwdin's projections of the states", "program": "our DFT code", "known_error": "In our tests on 61 crystals, our DFT code and VASP agreed within 0.05 eV on a centre and 1 point on a share nine times in ten, but another choice of orbitals often changes a share by 10 to 60% of itself, and typically moves a centre by 0.1 eV, or by 0.3 for an early metal's d and 0.7 for a metal's p."}, "notes": ["Our DFT code projects the states on free atoms' orbitals, made orthogonal by Löwdin's method, and our own script averages over energy, so counts and shares are approximate.", "A shell's centre is the mean energy of the middle 80% of its filled states, over all its element's atoms, and its marks are the means around their 10% and 90% points. Its count includes its share of the bonds, so a formally empty shell has one too.", "Energies are from the Fermi level, and states are counted down to −17 eV. A shell may have gaps between its marks, so its centre is a mean and needn't be a level. Weight in a distant band can pull a mark far out, and the centre too.", "Densities of states are of both spins, and are converged to about 5%, except beside narrow peaks and in dips. Those at the Fermi level are averaged over about 0.1 eV, so beside a steep edge they take in its tail.", "The rest of the states lies in shells that aren't named, such as most elements' outer s, or in no orbital, as between the atoms. Most metals' empty p shells aren't projected on, so their neighbours' counts and shares take in part of that weight."], "caution": "The crystal's structure or ground state is in some doubt; see the notes after the results.", "values": {"filled_shells": {"V 3d": {"electrons_per_atom": 3.9, "centre_eV": -2.75, "lower_mark_eV": -6.6, "upper_mark_eV": -0.4}, "Mo 4d": {"electrons_per_atom": 5.2, "centre_eV": -3.57, "lower_mark_eV": -8.0, "upper_mark_eV": -0.7}, "Ga 4s": {"electrons_per_atom": 1.1, "centre_eV": -6.86, "lower_mark_eV": -9.6, "upper_mark_eV": -3.7}, "Ga 4p": {"electrons_per_atom": 2.2, "centre_eV": -3.65, "lower_mark_eV": -8.2, "upper_mark_eV": -1.5}, "C 2p": {"electrons_per_atom": 3.2, "centre_eV": -5.27, "lower_mark_eV": -6.7, "upper_mark_eV": -3.6}}, "states_at_the_fermi_level_per_eV_per_atom": 0.43, "mean_states_per_eV_per_atom_in_ranges_from_the_fermi_level": {"−1.5 to 0 eV": 0.41, "−0.3 to 0 eV": 0.51, "0 to 0.3 eV": 0.69, "0 to 1.5 eV": 0.84}, "shares_at_the_fermi_level_percent": {"V 3d": 53, "Mo 4d": 36, "Ga 4p": 6, "C 2p": 3, "Ga 4s": 1, "the rest": 2}, "states_at_the_fermi_level_per_eV_per_atom_of_its_element": {"V 3d": 0.91, "Mo 4d": 0.62, "Ga 4s": 0.02, "Ga 4p": 0.097, "C 2p": 0.046}}, "structure": {"cell": {"a": 2.991, "c": 12.904}, "sites": [["V", "2b", "1/3", "2/3", 0], ["Mo", "2b", "1/3", "2/3", 0.3243], ["Ga", "2b", "1/3", "2/3", 0.659], ["C", "2a", 0, 0, 0.4188]], "relaxed_in": "r²SCAN", "starting_structure": "a calculated one from the Open Quantum Materials Database"}, "ground_state": {"method": "r²SCAN", "program": "our DFT code", "energy_above_hull_meV_per_atom": 32, "magnetic_order": "antiferromagnetic"}, "notes_on_the_results": {"notes": ["Within 1.5 eV of the Fermi level the density of states, per eV and atom and averaged over about 0.1 eV, is highest (1.22) at +1.15 eV. Within 1.5 eV of the Fermi level it is lowest (0.26) at −1.30 eV.", "The remaining notes are on the crystal's structure and ground state.", "DFT often gives a metal weak moments that the real one lacks, so this one's may not be real."]}, "run_times": {"this_property": ["Our DFT code, r²SCAN single point with density of states (8 atoms, 588 k-points, 3,125-point k-mesh for the density of states, spin-polarised): 48 s on 16 vCPUs (AMD EPYC)."]}}